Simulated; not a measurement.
{"formula": "CoAl2Cr3S8", "space_group": "R3m", "property": "magnetic ordering temperature, exchange couplings and magnons", "method": {"name": "r²SCAN linear response, with a classical Monte Carlo", "program": "The DFT code and UppASD 6.0.2"}, "notes": ["The spins are turned slightly, with all the electrons free to relax, and the energy is mapped on E = −Σ J e·e over pairs of unit vectors, so a positive J favours parallel spins.", "The magnons are from linear spin-wave theory without anisotropy.", "The Curie–Weiss temperature is much rougher than an ordering temperature, and can have the wrong sign where couplings compete.", "A coupling's neighbours are the number of such pairs that an atom of its first site has, on average.", "The remaining notes are on the crystal's structure and ground state.", "r²SCAN's large moments can open a gap in a chalcogenide or pnictide of Fe, Co or Ni that is really a metal, as FeSe is, though a real gap may also be over twice as wide.", "r²SCAN can choose the wrong magnetic order, or give one to a crystal that really has none."], "structure": {"cell": {"a": 7.009, "c": 17.327}, "sites": [["Co", "3a", 0, 0, 0], ["Al", "3a", 0, 0, 0.2532], ["Al", "3a", 0, 0, 0.6356], ["Cr", "9b", 0.1706, 0.8294, 0.4605], ["S", "3a", 0, 0, 0.3851], ["S", "3a", 0, 0, 0.8689], ["S", "9b", 0.1586, 0.8414, 0.7156], ["S", "9b", 0.1777, 0.8223, 0.2107]], "relaxed_in": "r²SCAN", "starting_structure": "a calculated one, made by putting other elements into a structure from the Materials Project or the Crystallography Open Database and relaxing it with the learned potential PET-OMat"}, "values": {"neel_temperature_K": 157, "mean_field_temperature_K": 260, "curie_weiss_temperature_K": -37, "model_keeps_the_order": true, "magnon_bandwidth_meV": 83, "fastest_magnon_speed_km_per_s": 8.9, "slowest_magnon_speed_km_per_s": 5.9, "mean_spins_with_what_they_induce_μB": {"Co": 2.11, "Cr": 3.04}, "chief_couplings": [{"pair": "Cr–Cr", "distance_Å": 3.42, "neighbours": 2, "spins": "parallel", "J_meV": 12.7}, {"pair": "Cr–Cr", "distance_Å": 3.59, "neighbours": 2, "spins": "parallel", "J_meV": 0.7}, {"pair": "Cr–Cr", "distance_Å": 7.01, "neighbours": 4, "spins": "parallel", "J_meV": -1.3}, {"pair": "Cr–Cr", "distance_Å": 7.01, "neighbours": 2, "spins": "parallel", "J_meV": -0.3}, {"pair": "Cr–Cr", "distance_Å": 7.05, "neighbours": 4, "spins": "opposed", "J_meV": -1.0}, {"pair": "Cr–Cr", "distance_Å": 7.05, "neighbours": 2, "spins": "opposed", "J_meV": -0.6}, {"pair": "Co–Cr", "distance_Å": 4.08, "neighbours": 3, "spins": "parallel", "J_meV": 7.4}, {"pair": "Co–Cr", "distance_Å": 4.14, "neighbours": 6, "spins": "opposed", "J_meV": -12.7}, {"pair": "Co–Co", "distance_Å": 7.01, "neighbours": 6, "spins": "parallel", "J_meV": -1.1}]}, "ground_state": {"method": "r²SCAN", "program": "dft", "energy_above_hull_meV_per_atom": 0, "magnetic_order": "antiferromagnetic"}, "notes_on_the_results": {"notes": ["In this calculation it is an insulator.", "All of one atom's couplings add up to: Co +91.0, Cr +56.6 meV. In such a sum each counts as positive where it favours this order. The model fades them out between 7 and 14 Å, and each sum is of the faded ones, though the chief couplings are given whole. In the model, parallel spins lie 42 meV per spin above this order, with the structure held.", "In the model this order is stable against every small turn, so no spiral, canting or other order lies lower.", "The response is on a k-mesh of 64 points, with a smearing of 0.05 eV.", "With the same couplings, quantum spins that all had one S would have mean-field and Curie–Weiss temperatures (S + 1)/S times as large as these classical ones. But the model's moments differ in size, and if the real spins do too, no such factor holds.", "For Cr, Mn, Fe and Ni, r²SCAN's couplings are usually too strong (judging by Alaei et al., arXiv:2504.15764). Classical spins order too low, which partly hides that in the temperature."]}, "run_times": {"this_property": ["r²SCAN single point (28 atoms, 32 k-points, spin-polarised, light settings): 26 s on 4 vCPUs (AMD EPYC).", "r²SCAN single point with exchange couplings (28 atoms, 64 k-points, spin-polarised): 4.8 min on 16 vCPUs (Intel Xeon).", "UppASD, classical Heisenberg Monte Carlo temperature scan with the model's ground state and spin waves (8 spins and 738 couplings per cell, supercells of some thousands of spins): 1.7 min on 2 vCPUs (AMD EPYC).", "Together these used 82 vCPU-minutes."]}}